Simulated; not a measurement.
{"material": "amorphous SiO₂/largely crystalline HfO₂ with an oxide layer of 75% Mg and 25% Ta", "family": "dipole layers between amorphous silica and largely crystalline hafnia", "design": {"dopant": "Mg", "codopant": "Ta", "share": 25}, "added_cations_1e14_per_cm2": {"Mg": 5.44, "Ta": 1.81}, "method": "Learned potentials made this structure. NEP89 quenched the two films, and PET-MAD relaxed them, and then, with every mass set to 25 u, melted the middle of the stack at 5000 K, held it at 3200 K for 4.5 ps, cooled it to 1400 K in 9 ps and then to 100 K, and relaxed it. r²SCAN at 500 eV (PAW, Γ point, dipole correction) then relaxed it for up to 12 steps, towards 0.12 eV/Å. Atoms tagged 0 stayed where the potentials put them, and those tagged 2 moved as one body. The undoped stacks' and crystalline oxides' values were calculated beforehand in the DFT code, with the same PAW files. A threshold shift is the vacuum step of a blank, which is the same stack with a layer of HfO₂, less this stack's.", "check_against_measurements": "This method missed its check: for six elements, differences between mean shifts were 0.32 V off, where 0.25 was allowed and predicting no change gives 0.44. That supports a large change's direction, and not its size. The other quantities are unchecked.", "limits": "There is no silicon channel, gate metal or fixed charge, and the layer was put at the interface by hand. The potentials have no explicit long-range electrostatics. PET-MAD's energies favour large dipoles more than r²SCAN's do, so it probably exaggerates differences between layers. The slab's free faces can set its gap. The melt's height is fixed by an assumed volume for each oxide, which the added thickness mostly repeats.", "note": "This is one small glass. Its step scatters from glass to glass by 0.6 to 1.2 V, depending on the layer, so only the mean of many is a prediction. A state's shares are as the DFT code divides it among the atoms, and another division would give other shares.", "zero_of_the_shifts": "The blank only adds HfO₂ to HfO₂, which should shift nothing, yet its vacuum step lies 0.26 ± 0.05 V from that of the stack with no layer, for an unknown cause. So the zero of these shifts is unsure by about that much, and those from the blank were mostly more negative than the measured ones.", "threshold_shift_of_all_cells_V": {"mean": -0.267, "standard_error": 0.081, "cells": 128, "mean_from_the_stack_with_no_layer": -0.003}, "r2SCAN": {"vacuum_step_hafnia_less_silica_eV": -1.451, "slab_gap_eV": 4.287, "highest_filled_state_shares": {"Si": 0.0, "O": 0.95, "Hf": 0.04, "Ta": 0.0, "Mg": 0.0}, "lowest_empty_state_shares": {"Si": 0.01, "O": 0.34, "Hf": 0.09, "Ta": 0.55, "Mg": 0.01}, "threshold_shift_V": -0.057, "largest_force_left_eV_per_angstrom": 0.087, "dopants": {"Mg": {"effective_coordination_number": 4.81, "oxygen_bond_angstrom": 2.102, "share_of_its_oxygens_on_Si": 0.38, "share_of_its_oxygens_on_Hf": 0.79}, "Ta": {"effective_coordination_number": 5.49, "oxygen_bond_angstrom": 1.979, "share_of_its_oxygens_on_Si": 0.25, "share_of_its_oxygens_on_Hf": 0.75}}, "Si_O_Si_bridges": 40, "oxygens_on_one_Si": 16, "O_O_bonds": 0}, "structure_from_the_learned_potentials": {"cell_angstrom": [10.5, 10.5, 29.0], "elements": "Si O O O O O O Si O Si O O Si O Si Si O O O O O O O Si O Si Si Si O Si O O Si O Si O O O Si Si O O O O O O Si Si O O O O O O Si Si O O O O O Si Si O O O O Si O Si O Si O Hf Hf O Hf Hf Hf O O Hf Hf O O Hf Hf O Hf O O O O O O O Hf O Hf Hf O O O Hf O O O O O O Hf O O Hf O O O Hf O O O Hf O O O Hf O Hf O O O O O O O Hf Hf O Hf Hf O O O O O Ta O Mg O Mg O O Mg Mg O O Mg O O O Ta Mg O", "tags": "0001010101010001011001101010100111000001011010011110001100101100101111101222212122212212112121222111122122112211111112222221122111212121122121111111111111111111111", "positions_angstrom": [[4.192, 7.309, 6.52], [10.113, 2.678, 7.196], [5.676, 0.878, 5.398], [4.636, 4.456, 12.306], [7.445, 2.252, 6.904], [4.991, 5.873, 10.048], [2.158, 2.069, 6.675], [2.279, 6.705, 14.193], [2.629, 6.923, 6.293], [1.473, 2.215, 12.714], [1.363, 6.406, 8.621], [2.659, 2.451, 13.794], [7.486, 5.762, 8.855], [6.693, 7.176, 8.742], [5.198, 10.013, 6.217], [8.26, 0.306, 10.024], [8.448, 8.192, 6.654], [7.71, 5.306, 10.424], [6.708, 6.222, 12.834], [10.499, 6.681, 6.253], [5.989, 3.708, 5.53], [4.336, 3.072, 10.128], [0.65, 0.831, 12.883], [3.377, 1.341, 7.47], [9.313, 9.495, 13.742], [1.363, 6.176, 6.993], [8.833, 5.352, 16.165], [5.959, 2.256, 6.28], [5.925, 9.512, 12.726], [1.162, 3.162, 7.356], [6.44, 9.789, 7.238], [9.349, 5.75, 12.545], [1.486, 4.959, 9.566], [9.345, 0.023, 11.188], [8.837, 1.728, 7.501], [5.156, 6.067, 6.161], [8.263, 9.516, 9.057], [6.666, 4.734, 7.9], [5.213, 7.354, 9.358], [0.303, 5.112, 12.228], [4.788, 8.552, 5.614], [4.271, 0.526, 11.125], [2.72, 5.086, 10.566], [4.737, 2.256, 7.38], [6.763, 0.376, 10.627], [1.644, 3.34, 8.912], [6.424, 5.077, 6.306], [5.531, 9.979, 11.231], [5.279, 4.249, 17.604], [5.198, 2.614, 14.665], [0.425, 3.526, 12.752], [8.926, 6.031, 8.171], [8.643, 1.626, 9.108], [3.774, 10.405, 6.886], [3.731, 1.935, 14.92], [7.844, 5.362, 12.058], [4.245, 7.67, 8.118], [7.83, 5.786, 5.806], [5.183, 8.612, 10.378], [1.404, 4.589, 6.67], [1.398, 6.023, 12.984], [9.64, 0.246, 12.767], [8.938, 6.659, 6.661], [8.978, 0.225, 6.889], [8.761, 6.956, 15.983], [2.813, 1.052, 8.968], [0.256, 5.034, 10.605], [3.437, 1.697, 10.356], [2.185, 2.142, 11.283], [4.242, 4.594, 10.752], [7.635, 3.895, 12.849], [8.029, 9.513, 7.446], [6.107, 9.597, 17.983], [9.463, 1.581, 23.175], [4.215, 9.415, 22.074], [0.717, 7.976, 23.598], [5.964, 1.58, 23.176], [9.44, 9.644, 19.129], [9.463, 6.831, 23.174], [0.838, 9.605, 19.914], [2.465, 8.298, 21.782], [7.713, 9.418, 22.077], [2.465, 6.828, 23.171], [7.439, 2.179, 18.818], [0.711, 5.535, 23.541], [0.714, 4.164, 22.072], [9.362, 2.97, 19.041], [7.709, 5.537, 23.548], [9.393, 6.054, 19.516], [3.671, 7.825, 16.463], [7.715, 2.73, 23.601], [10.096, 4.748, 15.313], [5.965, 3.05, 21.786], [0.732, 6.732, 19.192], [7.716, 7.979, 23.602], [4.214, 7.976, 23.6], [7.713, 4.167, 22.075], [0.91, 10.11, 16.064], [5.858, 4.425, 13.83], [4.17, 5.779, 16.734], [3.719, 6.642, 18.88], [2.464, 3.048, 21.78], [4.212, 2.727, 23.6], [1.27, 3.713, 16.098], [7.709, 0.288, 23.55], [9.452, 0.328, 21.59], [5.918, 6.928, 17.707], [2.198, 1.956, 18.614], [0.717, 2.726, 23.599], [2.46, 0.324, 21.589], [2.522, 0.252, 19.513], [4.31, 1.528, 19.812], [2.582, 4.53, 17.717], [7.374, 8.23, 16.977], [8.958, 5.024, 17.771], [1.381, 7.892, 14.976], [0.432, 4.219, 19.933], [0.715, 9.414, 22.073], [9.463, 8.302, 21.786], [5.96, 0.327, 21.59], [0.711, 0.285, 23.543], [4.214, 4.165, 22.073], [2.461, 5.573, 21.588], [4.139, 9.466, 19.962], [4.079, 4.158, 19.892], [5.964, 6.828, 23.174], [5.958, 5.576, 21.588], [2.206, 5.48, 19.489], [2.977, 9.807, 17.686], [7.894, 4.523, 19.954], [4.215, 0.285, 23.545], [6.687, 8.705, 15.217], [5.965, 8.301, 21.786], [5.225, 1.659, 17.579], [9.452, 5.577, 21.589], [6.165, 0.711, 19.326], [4.483, 8.416, 18.286], [9.464, 3.052, 21.786], [2.464, 1.578, 23.173], [8.951, 2.915, 14.484], [4.214, 5.534, 23.544], [3.561, 7.54, 13.746], [7.697, 9.96, 20.003], [7.623, 4.381, 15.542], [9.042, 9.511, 17.087], [2.562, 9.374, 15.812], [0.054, 3.104, 17.477], [9.979, 1.019, 16.637], [8.216, 1.849, 15.943], [5.922, 5.14, 19.426], [8.505, 1.306, 13.295], [2.497, 5.483, 15.324], [5.545, 7.709, 13.78], [6.702, 2.796, 16.869], [3.102, 2.613, 16.265], [5.244, 5.792, 15.088], [10.029, 8.589, 15.353], [3.59, 0.282, 15.011], [8.523, 7.688, 18.913], [0.258, 2.253, 15.108], [3.899, 2.812, 18.352], [7.331, 10.1, 13.995], [9.833, 1.05, 18.699]]}, "structure_after_r2SCAN": {"cell_angstrom": [10.5, 10.5, 29.0], "elements": "Si O O O O O O Si O Si O O Si O Si Si O O O O O O O Si O Si Si Si O Si O O Si O Si O O O Si Si O O O O O O Si Si O O O O O O Si Si O O O O O Si Si O O O O Si O Si O Si O Hf Hf O Hf Hf Hf O O Hf Hf O O Hf Hf O Hf O O O O O O O Hf O Hf Hf O O O Hf O O O O O O Hf O O Hf O O O Hf O O O Hf O O O Hf O Hf O O O O O O O Hf Hf O Hf Hf O O O O O Ta O Mg O Mg O O Mg Mg O O Mg O O O Ta Mg O", "tags": "0001010101010001011001101010100111000001011010011110001100101100101111101222212122212212112121222111122122112211111112222221122111212121122121111111111111111111111", "positions_angstrom": [[4.192, 7.309, 6.52], [10.113, 2.678, 7.196], [5.676, 0.878, 5.398], [4.495, 4.531, 12.31], [7.445, 2.252, 6.904], [4.922, 5.888, 10.038], [2.158, 2.069, 6.675], [2.033, 6.896, 14.048], [2.629, 6.923, 6.293], [1.326, 2.302, 12.643], [1.363, 6.406, 8.621], [2.504, 2.626, 13.704], [7.486, 5.762, 8.855], [6.693, 7.176, 8.742], [5.198, 10.013, 6.217], [8.217, 0.316, 10.005], [8.448, 8.192, 6.654], [7.618, 5.29, 10.406], [6.568, 6.321, 12.783], [10.499, 6.681, 6.253], [5.989, 3.708, 5.53], [4.257, 3.107, 10.142], [0.522, 0.919, 12.895], [3.377, 1.341, 7.47], [9.117, 9.608, 13.729], [1.363, 6.176, 6.993], [8.516, 5.523, 16.039], [5.959, 2.256, 6.28], [5.815, 9.579, 12.67], [1.162, 3.162, 7.356], [6.44, 9.789, 7.238], [9.199, 5.807, 12.474], [1.43, 4.963, 9.548], [9.281, 0.04, 11.181], [8.837, 1.728, 7.501], [5.156, 6.067, 6.161], [8.263, 9.516, 9.057], [6.666, 4.734, 7.9], [5.213, 7.354, 9.358], [0.148, 5.188, 12.127], [4.788, 8.552, 5.614], [4.21, 0.568, 11.114], [2.623, 5.102, 10.59], [4.737, 2.256, 7.38], [6.701, 0.402, 10.556], [1.644, 3.34, 8.912], [6.424, 5.077, 6.306], [5.463, 10.022, 11.169], [4.894, 4.435, 17.443], [4.992, 2.807, 14.723], [0.294, 3.615, 12.661], [8.926, 6.031, 8.171], [8.643, 1.626, 9.108], [3.774, 10.405, 6.886], [3.508, 2.126, 14.883], [7.691, 5.425, 12.026], [4.245, 7.67, 8.118], [7.83, 5.786, 5.806], [5.155, 8.636, 10.342], [1.404, 4.589, 6.67], [1.204, 6.167, 12.842], [9.514, 0.332, 12.751], [8.938, 6.659, 6.661], [8.978, 0.225, 6.889], [8.458, 7.127, 15.901], [2.813, 1.052, 8.968], [0.144, 5.061, 10.512], [3.366, 1.73, 10.358], [2.068, 2.133, 11.237], [4.15, 4.631, 10.75], [7.438, 3.978, 12.813], [8.029, 9.513, 7.446], [5.75, 9.796, 17.826], [9.045, 1.849, 23.013], [3.798, 9.682, 21.912], [0.299, 8.243, 23.437], [5.546, 1.847, 23.014], [9.051, 9.89, 19.025], [9.045, 7.098, 23.012], [0.449, 9.846, 19.762], [2.047, 8.566, 21.62], [7.295, 9.685, 21.915], [2.047, 7.095, 23.009], [7.029, 2.388, 18.645], [0.293, 5.802, 23.379], [0.296, 4.432, 21.911], [8.941, 3.211, 18.862], [7.291, 5.805, 23.386], [9.019, 6.268, 19.364], [3.441, 8.068, 16.29], [7.298, 2.997, 23.439], [9.79, 4.925, 15.201], [5.547, 3.318, 21.624], [0.338, 6.963, 18.973], [7.298, 8.246, 23.44], [3.796, 8.243, 23.438], [7.295, 4.435, 21.914], [0.603, 10.286, 15.935], [5.685, 4.622, 13.843], [3.818, 5.99, 16.602], [3.271, 6.871, 18.649], [2.047, 3.315, 21.618], [3.794, 2.994, 23.438], [0.945, 3.899, 15.986], [7.292, 0.556, 23.388], [9.034, 0.596, 21.428], [5.588, 7.101, 17.69], [1.799, 2.169, 18.458], [0.299, 2.994, 23.437], [2.042, 0.591, 21.427], [2.131, 0.476, 19.35], [3.904, 1.785, 19.696], [2.19, 4.73, 17.583], [7.042, 8.41, 16.911], [8.586, 5.195, 17.645], [1.124, 8.06, 14.851], [0.022, 4.476, 19.776], [0.297, 9.682, 21.911], [9.045, 8.57, 21.624], [5.542, 0.595, 21.428], [0.293, 0.553, 23.381], [3.796, 4.433, 21.911], [2.043, 5.841, 21.426], [3.779, 9.725, 19.804], [3.685, 4.421, 19.735], [5.547, 7.095, 23.013], [5.54, 5.844, 21.426], [1.795, 5.711, 19.324], [2.607, 9.982, 17.559], [7.485, 4.75, 19.8], [3.797, 0.552, 23.383], [6.412, 8.856, 15.146], [5.548, 8.568, 21.624], [4.814, 1.825, 17.456], [9.034, 5.845, 21.427], [5.752, 0.924, 19.175], [4.132, 8.628, 18.159], [9.046, 3.319, 21.624], [2.047, 1.846, 23.011], [8.699, 3.039, 14.373], [3.796, 5.801, 23.382], [3.309, 7.73, 13.593], [7.283, 10.2, 19.854], [7.315, 4.552, 15.422], [8.719, 9.693, 16.993], [2.268, 9.574, 15.672], [-0.308, 3.317, 17.339], [9.678, 1.191, 16.532], [7.901, 1.999, 15.806], [5.566, 5.403, 19.226], [8.368, 1.417, 13.191], [2.226, 5.684, 15.197], [5.303, 7.851, 13.719], [6.287, 2.905, 16.657], [2.792, 2.82, 16.171], [4.982, 6.036, 14.996], [9.77, 8.718, 15.342], [3.355, 0.479, 14.943], [8.145, 7.912, 18.822], [0.002, 2.405, 15.016], [3.515, 3.034, 18.226], [7.161, 10.201, 13.936], [9.43, 1.283, 18.567]]}, "run_times": ["melt and quench of 2 cells with the learned potential PET-MAD, 64 runs (163 atoms): 2,509 to 5,820 s each on 4 vCPUs (AMD EPYC, Intel Xeon).", "r²SCAN relaxation, 128 runs (163 atoms): 96 to 949 s each on 16 vCPUs (AMD EPYC, Intel Xeon).", "HSE06 single point, 4 runs (163 atoms): 372 to 1,101 s each on 16 vCPUs (AMD EPYC, Intel Xeon)."]}